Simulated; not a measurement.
{"formula": "Ca2Ni4AlGe3", "space_group": "P-4m2", "property": "relaxed structure and formation energy", "method": {"name": "r²SCAN", "program": "dft", "known_error": "On alloys and other crystals with few anions or none in our tests, it missed measured formation enthalpies by 0.05 eV per atom and volumes by 1.5% on average. Its competing phases and elements may have used any of our builds. Put on one zero, their energies agreed within 0.13 meV per atom in nine of ten, but about one magnetic run in fifty ended in another state."}, "notes": ["A learned potential took the relaxation's first steps, and DFT finished it. No distortion of lower symmetry was looked for, except any that an order of spins or orbitals brings, so the crystal may be unstable against one.", "The hull is built from a list of measured and predicted phases of these elements, in the same method. Most of those were relaxed by a learned potential and then loosely by DFT, which in a few left the potential's cell as it was.", "In our tests the cohesive energies of 22 transition metals missed by 0.4 eV per atom on average, and a compound carries its elements' errors in proportion.", "The states at the Fermi level are averaged over about 0.1 eV.", "A label such as Ni1 counts that element's sites, in the structure's order.", "The formation energy is relative to fcc Ca, ferromagnetic fcc Ni, fcc Al and diamond Ge.", "Our list of phases has no other structure of this formula, so none was compared."], "structure": {"cell": {"a": 4.029, "c": 9.921}, "sites": [["Ca", "2g", 0, 0.5, 0.2463], ["Ni", "1a", 0, 0, 0], ["Ni", "1b", 0.5, 0.5, 0], ["Ni", "2g", 0, 0.5, 0.6345], ["Al", "1c", 0.5, 0.5, 0.5], ["Ge", "1d", 0, 0, 0.5], ["Ge", "2g", 0, 0.5, 0.8743]], "relaxed_in": "r²SCAN", "before_relaxation": {"source": "a calculated one from the Alexandria database", "space_group": "P-4m2", "cell": {"a": 4.044, "c": 10.111}, "sites": [["Ca", "2g", 0, 0.5, 0.2467], ["Ni", "1a", 0, 0, 0], ["Ni", "1b", 0.5, 0.5, 0], ["Ni", "2g", 0, 0.5, 0.6346], ["Al", "1c", 0.5, 0.5, 0.5], ["Ge", "1d", 0, 0, 0.5], ["Ge", "2g", 0, 0.5, 0.8722]]}}, "values": {"formation_energy_eV_per_atom": -0.54, "energy_above_hull_meV_per_atom": 50, "cohesive_energy_eV_per_atom": 4.34, "band_gap_eV": 0.0, "states_at_fermi_level_per_eV_per_atom": 0.61, "unenhanced_sommerfeld_coefficient_mJ_per_K2_per_mol_of_atoms": 1.44, "density_g_per_cm3": 5.77, "volume_Å3_per_atom": 16.1, "magnetic_order": "none", "dimensions_of_bonding": 3, "is_polar": false, "nearest_neighbours_Å": {"Ni–Ge": 2.37, "Ni–Al": 2.42, "Ca–Ni": 3.08}, "neighbours": {"Ca": "8 Ni (4 at 3.08 and 4 at 3.17 Å), 6 Ge (4 at 3.09 and 2 at 3.22 Å) and 2 Al at 3.22 Å [1 more Ge at 3.69 Å]", "Ni1 and Ni2": "4 Ge at 2.37 Å, 4 Ni at 2.85 Å and 4 Ca at 3.17 Å", "Ni3": "3 Ge (1 at 2.38 and 2 at 2.42 Å), 2 Al at 2.42 Å and 4 Ca at 3.08 Å", "Al": "4 Ni at 2.42 Å, 4 Ge at 2.85 Å and 4 Ca at 3.22 Å [distorted cuboctahedron]", "Ge1": "4 Ni at 2.42 Å, 4 Al at 2.85 Å and 4 Ca at 3.22 Å [distorted cuboctahedron]", "Ge2": "5 Ni (4 at 2.37 and 1 at 2.38 Å) and 4 Ca at 3.09 Å [1 more Ca at 3.69 Å]"}, "shortest_distances_of_other_pairs_Å": {"Ge–Ge": 3.79}, "lowest_mixture_of_other_formulas": [{"formula": "Ca3Ni4Ge4", "space_group": "I-43m", "share_of_atoms": 0.55, "formation_energy_eV_per_atom": -0.574, "structure_is_from": "Alexandria"}, {"formula": "CaNi2Ge2", "space_group": "I4/mmm", "share_of_atoms": 0.25, "formation_energy_eV_per_atom": -0.557, "structure_is_from": "the Materials Project"}, {"formula": "NiAl", "space_group": "Pm-3m", "share_of_atoms": 0.2, "formation_energy_eV_per_atom": -0.676, "structure_is_from": "the Materials Project"}], "energy_above_that_mixture_meV_per_atom": 50}, "notes_on_the_results": {"notes": ["No lower state came from starting with parallel or opposed spins."]}, "run_times": {"relaxation_and_ground_state": ["The learned potential PET-OMat, first guess at the structure, which DFT may not use (10 atoms): 12 s on 4 vCPUs (AMD EPYC).", "r²SCAN single point, 10 runs: from 10 s (10 atoms, 196 k-points, light settings) to 50 s (20 atoms, 98 k-points, spin-polarised, light settings) on 4 vCPUs (AMD EPYC), summing to 3.3 min.", "r²SCAN single point, 2 runs (20 atoms, spin-polarised, light settings): 29 s (108 k-points) and 52 s (128 k-points) on 16 vCPUs (AMD EPYC).", "r²SCAN relaxation, 2 runs (10 atoms): 13 s (256 k-points, 5 steps) and 17 s (576 k-points, 4 steps) on 16 vCPUs (AMD EPYC).", "r²SCAN single point with band energies (10 atoms, 294 k-points, bands at 148 k-points): 15 s on 16 vCPUs (AMD EPYC).", "Together these used 48 vCPU-minutes."]}}